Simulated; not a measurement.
{"subject": "A step of wet etching: the Si–N bond of SiF₃–NHSiH₃, attacked in water by HF₂⁻, with 3 further water molecules", "context": "The cluster is a free molecule that stands for one site of silicon nitride, with no lattice to hold it. The etchant is met in buffered and dilute HF. Clusters and etchants are crossed systematically, so this needn't be a workable etch, and one step's rate isn't a film's etch rate.", "cluster_smiles": "F[Si:1](F)(F)[NH:2][SiH3]", "etchant_smiles": "[F-:3].F", "numbered_atoms": "1 is the centre, 2 leaves it, and 3 or an atom like it attacks. Protons on N, O, S and halogens are free to move, so the names are of the starting forms.", "total_charge": -1, "method": {"search": "A learned potential (OrbMol-v2), with a correction for the solvent that we fitted to DFT, searched at random for the complexes, intermediates and saddles, with protons passing directly or by way of the other molecules. It kept only paths on which the named etchant breaks the named bond, though a water may bind the centre too, and which leave the cluster's other bonds whole. So an attack by another of the molecules, on another bond or on a capping group may be faster. Most of that search ran on a quicker network that we taught to copy the potential, which then refined the lowest. All structures are closed shells, so no path by way of radicals, or of the solid's own electrons and holes, was searched.", "structures_and_vibrations": "B3LYP-D4 in PySCF, in a C-PCM continuum of water with SMD's radii (but at least 2 Å for metals), then converged the lowest candidates, followed each saddle downhill to both its ends by relaxations in short steps, and gave the vibrations, by differences of its forces. Its basis is def2-SVP on H to F, and def2-TZVP on heavier atoms without the main groups' f functions, with diffuse functions on N, chalcogens and halogens. Every structure, vibration and energy here is from DFT or beyond. ", "energies": "Final energies are single points by PySCF, in the def2-TZVPD basis with density fitting, in SMD's continuum of water at 25 °C, with SMD18's radii for Br and I and at least 2 Å for each metal. Elements past Kr have def2's scalar-relativistic core potentials, and there is no other relativity, no spin–orbit coupling and no counterpoise correction. The second continuum is C-PCM, with 1.2 times the van der Waals radii (1.32 Å for H, and at least 2.4 Å for metals) and no surface tensions. The values in a vacuum are on the same structures. There most ions with two or more negative charges don't bind their last electrons, which only the basis holds in. CCSD(T) is a composite estimate of its basis limit in a vacuum, with ωB97M-V's solvation energy added: Hartree–Fock in quadruple zeta, MP2's correlation extrapolated from triple and quadruple zeta (both by PySCF), and Psi4's DLPNO-CCSD(T) less its local MP2 in triple zeta, with its normal cut-offs, but for a tight one on pairs and looser ones on triples. The bases are jun-cc-pV(n+d)Z for H, B to F and Al to Cl, cc-pwCVnZ for the d block, and aug-cc-pwCVnZ less its highest diffuse shell for the heavier p block, with core potentials from Cu on. The d block's outer cores and the heavier p block's d shells are correlated, and other cores are frozen. On 14 small reactions of ours, the local approximation was 0.014 eV (0.6% of their mean size) from canonical CCSD(T) on average, and at most 0.04 eV (3%), and bound every complex a little too weakly.", "charges_and_bond_orders": "Charges, Wiberg's bond orders (both in intrinsic atomic orbitals) and frontier levels are ωB97M-V's in SMD. Atoms are numbered by their lines in that point's own structure, and angles are in degrees.", "free_energies": "A free energy adds to each method's energy the zero-point and thermal terms of a rigid rotor and harmonic oscillator, with Grimme's free-rotor entropy for soft modes, at 1 mol/L. Each state is the lowest arrangement that was found for it, with no symmetry number or entropy of conformers, so values are for one bond. Changes of conformer and of hydrogen bonds, the moves of protons away from an intermediate's centre or within the reactants' and products' complexes, and a metal's uptake of water are all taken to be fast.", "barriers_and_rates": "The barrier is the largest rise in free energy along the path, from the separate reactants, their complex, or any intermediate that is reached before that rise's top. B3LYP-D4, with estimated thermal terms, judges which minima off the path are so reached. But where such a minimum seemed deep enough to raise the barrier, and its way in lay within about 30 kJ/mol of that top, ωB97M-V at 25 °C settles it for all methods. Every method's barrier is along the path that is lowest by ωB97M-V, which needn't be its own lowest. Rates are Eyring's, with no tunnelling or recrossing. The continuum is that of pure water at 25 °C at every temperature, which is a rough stand-in for a hot or concentrated bath, and its own entropy is counted in the energy. Bringing molecules together costs a gas's entropy here, so a barrier from the separate reactants probably grows too fast with temperature, by roughly 15 kJ/mol in 100 K, and these rates give no reliable activation energy."}, "known_errors": "These calculations missed their check against measurements, in every method. On 31 measured rates of molecules in water, ωB97M-V's barriers are 13 kJ/mol (17%) off on average, which is over a hundredfold in rate. It orders 49 of 53 clearly different pairs of molecules' rates rightly, but its differences are about as far off as the measured ones are large. Against 19 etch rates of Si, Ge and their compounds, each taken as one site's barrier, it's 27 kJ/mol (30%) off, and orders only 16 of 21 clear pairs rightly, so it doesn't predict selectivities. Its 22 activation energies are 30 kJ/mol (51%) too low on average. No molecule tested an oxidation, fluoride's attack on Si, or any bond of Si or Ge but Si–O, and nothing tested HfO₂, ZrO₂, a low-k film or any III–V compound but AlN. For Si–N bonds, ωB97M-V's barriers are 38 kJ/mol (40%) too low on average against six etch rates of silicon nitride, and they wrongly make it faster than silica in dilute HF. In our own tests, three new searches in place of the one, with an earlier and less thorough way of following them up, moved 102 barriers by 4 kJ/mol (6%) on average, 13 of them by over 10, and by at most 26. Converging and vibrating the structures again in a triple-zeta basis on every atom moved 21 smaller cases' barriers by 1.2 kJ/mol (1.4%) on average, and by at most 4. The forces leave out the grid's response. Adding it, on a finer grid, moved 34 structures' free energies by 0.3 kJ/mol on average (0.4% of a typical barrier), and by at most 3.", "separate_reactants": {"about": "The zero of every level is the cluster alone at 1 mol/L, and the etchant together with its waters at 1 mol/L, each in the continuum. The etchant's waters are arranged as in a further search, for forms with fewer hydrogen bonds, whose softer vibrations lower the free energy. ", "cluster": {"centre": "Si2", "centre's_charge": 2.09, "centre's_neighbours": [{"atoms": "Si2–N5", "group": "NH(Si), which leaves", "length_ang": 1.665, "bond_order": 0.86, "charge": -1.22, "hydrogen_bonds_accepted": 0}, {"atoms": "Si2–F1", "group": "F", "length_ang": 1.595, "bond_order": 0.65, "charge": -0.57, "hydrogen_bonds_accepted": 0, "angle_from_the_leaving_atom": 115}, {"atoms": "Si2–F3", "group": "F", "length_ang": 1.59, "bond_order": 0.65, "charge": -0.57, "hydrogen_bonds_accepted": 0, "angle_from_the_leaving_atom": 111}, {"atoms": "Si2–F4", "group": "F", "length_ang": 1.592, "bond_order": 0.65, "charge": -0.57, "hydrogen_bonds_accepted": 0, "angle_from_the_leaving_atom": 113}], "highest_filled_eV": -10.574, "lowest_empty_eV": 0.729, "imaginary_modes_counted_as_real_per_cm": ["52i"]}, "etchant_with_its_waters": {"molecules": "HF₂⁻ + 3 H₂O", "highest_filled_eV": -11.33, "imaginary_modes_counted_as_real_per_cm": ["52i"]}}, "mechanism": "associative: the centre takes a new group, and the bond breaks afterwards", "lowest_path_found": [{"point": "the reactants' complex", "molecules": "Si₂H₄NF₃ + HF₂⁻ + 3 H₂O", "free_energy_at_25_C_kJ_per_mol": {"ωB97M-V": 32.3, "PBE0-D3(BJ)": 29.1, "r²SCAN-D4": 24.4, "LC-ωPBE-D3(BJ)": 34.6, "CCSD(T)": 39.1, "ωB97M-V in C-PCM": 32.5}, "energy_without_thermal_terms_by_ωB97M-V_kJ_per_mol": -34.8, "centre": "Si2", "centre's_charge": 2.07, "centre's_neighbours": [{"atoms": "Si2–N5", "group": "NH(Si), which leaves", "length_ang": 1.66, "bond_order": 0.88, "charge": -1.23, "hydrogen_bonds_accepted": 0}, {"atoms": "Si2–F1", "group": "F", "length_ang": 1.592, "bond_order": 0.66, "charge": -0.57, "hydrogen_bonds_accepted": 0, "angle_from_the_leaving_atom": 112}, {"atoms": "Si2–F3", "group": "F", "length_ang": 1.597, "bond_order": 0.64, "charge": -0.57, "hydrogen_bonds_accepted": 0, "angle_from_the_leaving_atom": 116}, {"atoms": "Si2–F4", "group": "F", "length_ang": 1.596, "bond_order": 0.65, "charge": -0.57, "hydrogen_bonds_accepted": 0, "angle_from_the_leaving_atom": 113}]}, {"point": "saddle 1", "what": "Between the two ends of its descents, Si2–F7 forms.", "unstable_mode_per_cm": "27i", "that_mode_mostly_changes": ["Si2–F7"], "free_energy_at_25_C_kJ_per_mol": {"ωB97M-V": 33.2, "PBE0-D3(BJ)": 33.0, "r²SCAN-D4": 27.9, "LC-ωPBE-D3(BJ)": 37.3, "CCSD(T)": 37.6, "ωB97M-V in C-PCM": 34.3}, "energy_without_thermal_terms_by_ωB97M-V_kJ_per_mol": -35.1, "centre": "Si2", "centre's_charge": 2.07, "centre's_neighbours": [{"atoms": "Si2–N5", "group": "NH(Si), which leaves", "length_ang": 1.662, "bond_order": 0.86, "charge": -1.22, "hydrogen_bonds_accepted": 0}, {"atoms": "Si2–F1", "group": "F", "length_ang": 1.595, "bond_order": 0.65, "charge": -0.57, "hydrogen_bonds_accepted": 0, "angle_from_the_leaving_atom": 115}, {"atoms": "Si2–F3", "group": "F", "length_ang": 1.596, "bond_order": 0.65, "charge": -0.57, "hydrogen_bonds_accepted": 0, "angle_from_the_leaving_atom": 115}, {"atoms": "Si2–F4", "group": "F", "length_ang": 1.595, "bond_order": 0.65, "charge": -0.57, "hydrogen_bonds_accepted": 0, "angle_from_the_leaving_atom": 111}, {"atoms": "Si2–F7", "group": "F", "length_ang": 3.114, "bond_order": 0, "charge": -0.64, "hydrogen_bonds_accepted": 4, "angle_from_the_leaving_atom": 65}], "other_imaginary_modes_counted_as_real_per_cm": ["14i"]}, {"point": "intermediate 1", "what": "an adduct", "molecules": "Si₂H₄NF₄⁻ + HF + 3 H₂O", "free_energy_at_25_C_kJ_per_mol": {"ωB97M-V": -11.0, "PBE0-D3(BJ)": -10.0, "r²SCAN-D4": -16.4, "LC-ωPBE-D3(BJ)": -7.4, "CCSD(T)": -5.4, "ωB97M-V in C-PCM": -17.1}, "energy_without_thermal_terms_by_ωB97M-V_kJ_per_mol": -88.0, "centre": "Si2", "centre's_charge": 2.0, "centre's_neighbours": [{"atoms": "Si2–N5", "group": "NH(Si), which leaves", "length_ang": 1.729, "bond_order": 0.74, "charge": -1.19, "hydrogen_bonds_accepted": 1}, {"atoms": "Si2–F1", "group": "F", "length_ang": 1.638, "bond_order": 0.6, "charge": -0.6, "hydrogen_bonds_accepted": 0, "angle_from_the_leaving_atom": 123}, {"atoms": "Si2–F3", "group": "F", "length_ang": 1.639, "bond_order": 0.59, "charge": -0.6, "hydrogen_bonds_accepted": 0, "angle_from_the_leaving_atom": 122}, {"atoms": "Si2–F4", "group": "F", "length_ang": 1.701, "bond_order": 0.5, "charge": -0.64, "hydrogen_bonds_accepted": 0, "angle_from_the_leaving_atom": 91}, {"atoms": "Si2–F8", "group": "F", "length_ang": 1.72, "bond_order": 0.48, "charge": -0.62, "hydrogen_bonds_accepted": 1, "angle_from_the_leaving_atom": 91}]}, {"point": "saddle 2", "what": "Between the two ends of its descents, H19 moves from F8 to N5.", "unstable_mode_per_cm": "471i", "that_mode_mostly_changes": ["N5–H19", "F8–H19"], "free_energy_at_25_C_kJ_per_mol": {"ωB97M-V": -3.5, "PBE0-D3(BJ)": -3.0, "r²SCAN-D4": -15.5, "LC-ωPBE-D3(BJ)": 1.0, "CCSD(T)": 4.6, "ωB97M-V in C-PCM": -1.0}, "energy_without_thermal_terms_by_ωB97M-V_kJ_per_mol": -78.1, "note": "By ωB97M-V, with the thermal terms, it lies under a neighbouring minimum, and so is no barrier from that side.", "centre": "Si2", "centre's_charge": 2.03, "centre's_neighbours": [{"atoms": "Si2–N5", "group": "NH₂(Si), which leaves", "length_ang": 1.789, "bond_order": 0.62, "charge": -1.07, "hydrogen_bonds_accepted": 0}, {"atoms": "Si2–F1", "group": "F", "length_ang": 1.633, "bond_order": 0.61, "charge": -0.58, "hydrogen_bonds_accepted": 0, "angle_from_the_leaving_atom": 121}, {"atoms": "Si2–F3", "group": "F", "length_ang": 1.696, "bond_order": 0.51, "charge": -0.62, "hydrogen_bonds_accepted": 1, "angle_from_the_leaving_atom": 90}, {"atoms": "Si2–F4", "group": "F", "length_ang": 1.687, "bond_order": 0.52, "charge": -0.63, "hydrogen_bonds_accepted": 0, "angle_from_the_leaving_atom": 89}, {"atoms": "Si2–F7", "group": "F", "length_ang": 1.627, "bond_order": 0.62, "charge": -0.59, "hydrogen_bonds_accepted": 0, "angle_from_the_leaving_atom": 121}], "other_changing_bonds": [{"atoms": "N5–H19", "length_ang": 1.276, "bond_order": 0.44}, {"atoms": "F8–H19", "length_ang": 1.168, "bond_order": 0.38}], "other_imaginary_modes_counted_as_real_per_cm": ["9i"]}, {"point": "intermediate 2", "what": "an adduct", "molecules": "Si₂H₅NF₄ + F⁻ + 3 H₂O", "free_energy_at_25_C_kJ_per_mol": {"ωB97M-V": 2.3, "PBE0-D3(BJ)": 3.2, "r²SCAN-D4": -6.5, "LC-ωPBE-D3(BJ)": 4.4, "CCSD(T)": 8.6, "ωB97M-V in C-PCM": 3.2}, "energy_without_thermal_terms_by_ωB97M-V_kJ_per_mol": -76.5, "centre": "Si2", "centre's_charge": 2.04, "centre's_neighbours": [{"atoms": "Si2–N5", "group": "NH₂(Si), which leaves", "length_ang": 1.816, "bond_order": 0.58, "charge": -1.01, "hydrogen_bonds_accepted": 0}, {"atoms": "Si2–F1", "group": "F", "length_ang": 1.625, "bond_order": 0.62, "charge": -0.59, "hydrogen_bonds_accepted": 0, "angle_from_the_leaving_atom": 120}, {"atoms": "Si2–F3", "group": "F", "length_ang": 1.696, "bond_order": 0.5, "charge": -0.62, "hydrogen_bonds_accepted": 1, "angle_from_the_leaving_atom": 88}, {"atoms": "Si2–F4", "group": "F", "length_ang": 1.627, "bond_order": 0.62, "charge": -0.59, "hydrogen_bonds_accepted": 0, "angle_from_the_leaving_atom": 121}, {"atoms": "Si2–F8", "group": "F", "length_ang": 1.673, "bond_order": 0.54, "charge": -0.63, "hydrogen_bonds_accepted": 0, "angle_from_the_leaving_atom": 90}]}, {"point": "saddle 3", "what": "Between the two ends of its descents, Si2–O10 forms.", "unstable_mode_per_cm": "72i", "that_mode_mostly_changes": ["Si2–O10"], "free_energy_at_25_C_kJ_per_mol": {"ωB97M-V": 6.6, "PBE0-D3(BJ)": 10.7, "r²SCAN-D4": -2.0, "LC-ωPBE-D3(BJ)": 11.1, "CCSD(T)": 13.7, "ωB97M-V in C-PCM": 6.0}, "energy_without_thermal_terms_by_ωB97M-V_kJ_per_mol": -77.3, "centre": "Si2", "centre's_charge": 2.04, "centre's_neighbours": [{"atoms": "Si2–N5", "group": "NH₂(Si), which leaves", "length_ang": 1.896, "bond_order": 0.5, "charge": -0.98, "hydrogen_bonds_accepted": 0}, {"atoms": "Si2–F1", "group": "F", "length_ang": 1.623, "bond_order": 0.6, "charge": -0.6, "hydrogen_bonds_accepted": 0, "angle_from_the_leaving_atom": 93}, {"atoms": "Si2–F3", "group": "F", "length_ang": 1.643, "bond_order": 0.58, "charge": -0.59, "hydrogen_bonds_accepted": 0, "angle_from_the_leaving_atom": 87}, {"atoms": "Si2–F4", "group": "F", "length_ang": 1.636, "bond_order": 0.59, "charge": -0.6, "hydrogen_bonds_accepted": 0, "angle_from_the_leaving_atom": 87}, {"atoms": "Si2–F8", "group": "F", "length_ang": 1.661, "bond_order": 0.58, "charge": -0.62, "hydrogen_bonds_accepted": 0, "angle_from_the_leaving_atom": 172}, {"atoms": "Si2–O10", "group": "OH₂", "length_ang": 3.185, "bond_order": 0.04, "charge": -0.84, "hydrogen_bonds_accepted": 0, "angle_from_the_leaving_atom": 84}]}, {"point": "intermediate 3", "what": "an adduct", "molecules": "Si₂H₇NOF₄ + F⁻ + 2 H₂O", "free_energy_at_25_C_kJ_per_mol": {"ωB97M-V": -45.1, "PBE0-D3(BJ)": -37.1, "r²SCAN-D4": -52.9, "LC-ωPBE-D3(BJ)": -42.4, "CCSD(T)": -33.0, "ωB97M-V in C-PCM": -43.6}, "energy_without_thermal_terms_by_ωB97M-V_kJ_per_mol": -132.3, "centre": "Si2", "centre's_charge": 1.98, "centre's_neighbours": [{"atoms": "Si2–N5", "group": "NH₂(Si), which leaves", "length_ang": 1.958, "bond_order": 0.44, "charge": -0.95, "hydrogen_bonds_accepted": 0}, {"atoms": "Si2–F1", "group": "F", "length_ang": 1.678, "bond_order": 0.54, "charge": -0.64, "hydrogen_bonds_accepted": 0, "angle_from_the_leaving_atom": 179}, {"atoms": "Si2–F3", "group": "F", "length_ang": 1.684, "bond_order": 0.53, "charge": -0.64, "hydrogen_bonds_accepted": 0, "angle_from_the_leaving_atom": 88}, {"atoms": "Si2–F4", "group": "F", "length_ang": 1.69, "bond_order": 0.5, "charge": -0.62, "hydrogen_bonds_accepted": 1, "angle_from_the_leaving_atom": 87}, {"atoms": "Si2–F8", "group": "F", "length_ang": 1.693, "bond_order": 0.5, "charge": -0.63, "hydrogen_bonds_accepted": 0, "angle_from_the_leaving_atom": 89}, {"atoms": "Si2–O10", "group": "OH₂", "length_ang": 1.833, "bond_order": 0.45, "charge": -0.74, "hydrogen_bonds_accepted": 0, "angle_from_the_leaving_atom": 89}]}, {"point": "saddle 4", "what": "Between the two ends of its descents, Si2–N5 breaks and H17 moves from O9 to F8.", "unstable_mode_per_cm": "65i", "that_mode_mostly_changes": ["Si2–N5"], "free_energy_at_25_C_kJ_per_mol": {"ωB97M-V": -20.8, "PBE0-D3(BJ)": -13.8, "r²SCAN-D4": -28.4, "LC-ωPBE-D3(BJ)": -13.2, "CCSD(T)": -12.3, "ωB97M-V in C-PCM": -23.2}, "energy_without_thermal_terms_by_ωB97M-V_kJ_per_mol": -95.8, "centre": "Si2", "centre's_charge": 2.04, "centre's_neighbours": [{"atoms": "Si2–N5", "group": "NH₂(Si), which leaves", "length_ang": 3.197, "bond_order": 0.04, "charge": -1.02, "hydrogen_bonds_accepted": 0}, {"atoms": "Si2–F1", "group": "F", "length_ang": 1.636, "bond_order": 0.59, "charge": -0.61, "hydrogen_bonds_accepted": 0, "angle_from_the_leaving_atom": 178}, {"atoms": "Si2–F3", "group": "F", "length_ang": 1.682, "bond_order": 0.53, "charge": -0.64, "hydrogen_bonds_accepted": 0, "angle_from_the_leaving_atom": 86}, {"atoms": "Si2–F4", "group": "F", "length_ang": 1.685, "bond_order": 0.53, "charge": -0.64, "hydrogen_bonds_accepted": 0, "angle_from_the_leaving_atom": 86}, {"atoms": "Si2–F7", "group": "F", "length_ang": 1.646, "bond_order": 0.58, "charge": -0.61, "hydrogen_bonds_accepted": 0, "angle_from_the_leaving_atom": 70}, {"atoms": "Si2–O9", "group": "OH", "length_ang": 1.688, "bond_order": 0.64, "charge": -0.83, "hydrogen_bonds_accepted": 1, "angle_from_the_leaving_atom": 71}], "other_changing_bonds": [{"atoms": "F8–H17", "length_ang": 1.035, "bond_order": 0.53}, {"atoms": "O9–H17", "length_ang": 1.361, "bond_order": 0.28}]}, {"point": "the products' complex", "molecules": "SiH₂OF₅⁻ + SiH₅N + 2 H₂O", "free_energy_at_25_C_kJ_per_mol": {"ωB97M-V": -72.6, "PBE0-D3(BJ)": -61.8, "r²SCAN-D4": -80.4, "LC-ωPBE-D3(BJ)": -63.8, "CCSD(T)": -64.0, "ωB97M-V in C-PCM": -74.4}, "energy_without_thermal_terms_by_ωB97M-V_kJ_per_mol": -160.3, "centre": "Si2", "centre's_charge": 2.01, "centre's_neighbours": [{"atoms": "Si2–N5", "group": "NH₂(Si), which leaves", "length_ang": 3.913, "bond_order": 0, "charge": -0.99, "hydrogen_bonds_accepted": 1}, {"atoms": "Si2–F1", "group": "F", "length_ang": 1.69, "bond_order": 0.51, "charge": -0.65, "hydrogen_bonds_accepted": 0}, {"atoms": "Si2–F3", "group": "F", "length_ang": 1.693, "bond_order": 0.51, "charge": -0.66, "hydrogen_bonds_accepted": 0}, {"atoms": "Si2–F4", "group": "F", "length_ang": 1.686, "bond_order": 0.53, "charge": -0.65, "hydrogen_bonds_accepted": 0}, {"atoms": "Si2–F7", "group": "F", "length_ang": 1.692, "bond_order": 0.51, "charge": -0.65, "hydrogen_bonds_accepted": 0}, {"atoms": "Si2–F8", "group": "F", "length_ang": 1.726, "bond_order": 0.47, "charge": -0.62, "hydrogen_bonds_accepted": 1}, {"atoms": "Si2–O11", "group": "OH₂", "length_ang": 1.866, "bond_order": 0.42, "charge": -0.72, "hydrogen_bonds_accepted": 0}]}], "barrier": {"at_25_C_kJ_per_mol": {"ωB97M-V": 33.2, "PBE0-D3(BJ)": 33.0, "r²SCAN-D4": 28.5, "LC-ωPBE-D3(BJ)": 37.3, "CCSD(T)": 39.1, "ωB97M-V in C-PCM": 34.3}, "range_over_the_methods_kJ_per_mol": 10.6, "that_range_as_percent_of_ωB97M-V's_barrier": 32, "by_ωB97M-V_it_runs": "from the separate reactants to saddle 1", "its_parts_by_ωB97M-V_kJ_per_mol": {"energy_in_a_vacuum": -71.9, "the_continuum": 36.8, "zero_point_energy": 10.3, "thermal_enthalpy": -3.2, "minus_T_times_entropy": 61.2}, "the_same_rise_by_the_structures'_B3LYP-D4_kJ_per_mol": 33.2}, "rates": [{"celsius": 25, "barrier_by_ωB97M-V_kJ_per_mol": 33.2, "log10_of_the_rate_per_second_with_1_mol_per_L_of_etchant": {"ωB97M-V": 7.0, "PBE0-D3(BJ)": 7.0, "r²SCAN-D4": 7.8, "LC-ωPBE-D3(BJ)": 6.3, "CCSD(T)": 5.9, "ωB97M-V in C-PCM": 6.8}, "log10_of_the_dilute_rate_constant_from_the_separate_reactants_by_ωB97M-V_L_per_mol_s": 7.0}, {"celsius": 80, "barrier_by_ωB97M-V_kJ_per_mol": 44.4, "log10_of_the_rate_per_second_with_1_mol_per_L_of_etchant": {"ωB97M-V": 6.3, "PBE0-D3(BJ)": 6.3, "r²SCAN-D4": 7.1, "LC-ωPBE-D3(BJ)": 5.7, "CCSD(T)": 5.4, "ωB97M-V in C-PCM": 6.1}}], "another_path": {"mechanism": "associative: the centre takes a new group, and the bond breaks afterwards", "points": ["the reactants' complex", "saddle 1", "intermediate 1", "saddle 2", "intermediate 2", "saddle 3", "intermediate 3", {"point": "saddle 5", "what": "Between the two ends of its descents, H18 moves from O9 to O11 and H22 moves from O11 to F8.", "unstable_mode_per_cm": "445i", "that_mode_mostly_changes": ["O9–H18", "O11–H18"], "free_energy_at_25_C_kJ_per_mol": {"ωB97M-V": -32.3, "PBE0-D3(BJ)": -28.7, "r²SCAN-D4": -45.9, "LC-ωPBE-D3(BJ)": -33.8, "CCSD(T)": -16.2, "ωB97M-V in C-PCM": -29.4}, "energy_without_thermal_terms_by_ωB97M-V_kJ_per_mol": -112.1, "centre": "Si2", "centre's_charge": 1.97, "centre's_neighbours": [{"atoms": "Si2–N5", "group": "NH₂(Si), which leaves", "length_ang": 1.978, "bond_order": 0.42, "charge": -0.95, "hydrogen_bonds_accepted": 0}, {"atoms": "Si2–F1", "group": "F", "length_ang": 1.704, "bond_order": 0.49, "charge": -0.64, "hydrogen_bonds_accepted": 0, "angle_from_the_leaving_atom": 88}, {"atoms": "Si2–F3", "group": "F", "length_ang": 1.687, "bond_order": 0.51, "charge": -0.65, "hydrogen_bonds_accepted": 0, "angle_from_the_leaving_atom": 88}, {"atoms": "Si2–F4", "group": "F", "length_ang": 1.695, "bond_order": 0.52, "charge": -0.65, "hydrogen_bonds_accepted": 0, "angle_from_the_leaving_atom": 87}, {"atoms": "Si2–F7", "group": "F", "length_ang": 1.686, "bond_order": 0.53, "charge": -0.64, "hydrogen_bonds_accepted": 0, "angle_from_the_leaving_atom": 179}, {"atoms": "Si2–O9", "group": "OH", "length_ang": 1.794, "bond_order": 0.49, "charge": -0.8, "hydrogen_bonds_accepted": 1, "angle_from_the_leaving_atom": 89}], "other_changing_bonds": [{"atoms": "F8–H22", "length_ang": 1.34, "bond_order": 0.25}, {"atoms": "O9–H18", "length_ang": 1.252, "bond_order": 0.38}, {"atoms": "O11–H18", "length_ang": 1.162, "bond_order": 0.46}, {"atoms": "O11–H22", "length_ang": 1.067, "bond_order": 0.58}]}, {"point": "intermediate 4", "what": "an adduct", "molecules": "Si₂H₆NOF₄⁻ + HF + 2 H₂O", "free_energy_at_25_C_kJ_per_mol": {"ωB97M-V": -46.6, "PBE0-D3(BJ)": -38.5, "r²SCAN-D4": -52.8, "LC-ωPBE-D3(BJ)": -43.0, "CCSD(T)": -34.8, "ωB97M-V in C-PCM": -47.7}, "energy_without_thermal_terms_by_ωB97M-V_kJ_per_mol": -133.9, "centre": "Si2", "centre's_charge": 1.97, "centre's_neighbours": [{"atoms": "Si2–N5", "group": "NH₂(Si), which leaves", "length_ang": 1.977, "bond_order": 0.42, "charge": -0.94, "hydrogen_bonds_accepted": 0}, {"atoms": "Si2–F1", "group": "F", "length_ang": 1.701, "bond_order": 0.49, "charge": -0.63, "hydrogen_bonds_accepted": 0, "angle_from_the_leaving_atom": 88}, {"atoms": "Si2–F3", "group": "F", "length_ang": 1.684, "bond_order": 0.54, "charge": -0.64, "hydrogen_bonds_accepted": 0, "angle_from_the_leaving_atom": 178}, {"atoms": "Si2–F4", "group": "F", "length_ang": 1.706, "bond_order": 0.49, "charge": -0.62, "hydrogen_bonds_accepted": 1, "angle_from_the_leaving_atom": 88}, {"atoms": "Si2–F7", "group": "F", "length_ang": 1.694, "bond_order": 0.52, "charge": -0.65, "hydrogen_bonds_accepted": 0, "angle_from_the_leaving_atom": 87}, {"atoms": "Si2–O9", "group": "OH", "length_ang": 1.776, "bond_order": 0.51, "charge": -0.82, "hydrogen_bonds_accepted": 1, "angle_from_the_leaving_atom": 89}]}, {"point": "saddle 6", "what": "Between the two ends of its descents, Si2–N5 breaks.", "unstable_mode_per_cm": "59i", "that_mode_mostly_changes": ["Si2–N5"], "free_energy_at_25_C_kJ_per_mol": {"ωB97M-V": -17.7, "PBE0-D3(BJ)": -9.7, "r²SCAN-D4": -23.6, "LC-ωPBE-D3(BJ)": -9.6, "CCSD(T)": -9.6, "ωB97M-V in C-PCM": -21.8}, "energy_without_thermal_terms_by_ωB97M-V_kJ_per_mol": -96.5, "centre": "Si2", "centre's_charge": 2.04, "centre's_neighbours": [{"atoms": "Si2–N5", "group": "NH₂(Si), which leaves", "length_ang": 3.195, "bond_order": 0.04, "charge": -1.02, "hydrogen_bonds_accepted": 0}, {"atoms": "Si2–F1", "group": "F", "length_ang": 1.7, "bond_order": 0.5, "charge": -0.61, "hydrogen_bonds_accepted": 1, "angle_from_the_leaving_atom": 87}, {"atoms": "Si2–F3", "group": "F", "length_ang": 1.645, "bond_order": 0.59, "charge": -0.61, "hydrogen_bonds_accepted": 0, "angle_from_the_leaving_atom": 70}, {"atoms": "Si2–F4", "group": "F", "length_ang": 1.634, "bond_order": 0.59, "charge": -0.61, "hydrogen_bonds_accepted": 0, "angle_from_the_leaving_atom": 176}, {"atoms": "Si2–F8", "group": "F", "length_ang": 1.687, "bond_order": 0.53, "charge": -0.64, "hydrogen_bonds_accepted": 0, "angle_from_the_leaving_atom": 86}, {"atoms": "Si2–O10", "group": "OH", "length_ang": 1.681, "bond_order": 0.68, "charge": -0.88, "hydrogen_bonds_accepted": 1, "angle_from_the_leaving_atom": 73}]}, "the products' complex"], "barrier_at_25_C_kJ_per_mol": {"ωB97M-V": 33.2, "PBE0-D3(BJ)": 33.0, "r²SCAN-D4": 29.3, "LC-ωPBE-D3(BJ)": 37.3, "CCSD(T)": 39.1, "ωB97M-V in C-PCM": 34.3}}, "other_minima": [{"point": "intermediate 5", "what": "an adduct", "molecules": "Si₂H₆NOF₃ + HF₂⁻ + 2 H₂O", "free_energy_at_25_C_kJ_per_mol": {"ωB97M-V": 13.1, "PBE0-D3(BJ)": 8.2, "r²SCAN-D4": -0.6, "LC-ωPBE-D3(BJ)": 10.8, "CCSD(T)": 24.9, "ωB97M-V in C-PCM": 6.2}, "energy_without_thermal_terms_by_ωB97M-V_kJ_per_mol": -58.9, "centre": "Si2", "centre's_charge": 1.98, "centre's_neighbours": [{"atoms": "Si2–N5", "group": "NH(Si), which leaves", "length_ang": 1.714, "bond_order": 0.78, "charge": -1.2, "hydrogen_bonds_accepted": 0}, {"atoms": "Si2–F1", "group": "F", "length_ang": 1.691, "bond_order": 0.51, "charge": -0.65, "hydrogen_bonds_accepted": 0, "angle_from_the_leaving_atom": 93}, {"atoms": "Si2–F3", "group": "F", "length_ang": 1.642, "bond_order": 0.59, "charge": -0.6, "hydrogen_bonds_accepted": 0, "angle_from_the_leaving_atom": 121}, {"atoms": "Si2–F4", "group": "F", "length_ang": 1.701, "bond_order": 0.49, "charge": -0.64, "hydrogen_bonds_accepted": 0, "angle_from_the_leaving_atom": 91}, {"atoms": "Si2–O9", "group": "OH₂", "length_ang": 1.729, "bond_order": 0.56, "charge": -0.73, "hydrogen_bonds_accepted": 0, "angle_from_the_leaving_atom": 124}], "imaginary_modes_counted_as_real_per_cm": ["7i"]}], "ways_into_side_wells": [{"from": "intermediate 2", "to": "intermediate 4", "point": "saddle 7", "what": "Between the two ends of its descents, Si2–O11 forms and H22 moves from O11 to F8.", "unstable_mode_per_cm": "80i", "that_mode_mostly_changes": ["Si2–O11"], "free_energy_at_25_C_kJ_per_mol": {"ωB97M-V": 7.9, "PBE0-D3(BJ)": 13.0, "r²SCAN-D4": -0.5, "LC-ωPBE-D3(BJ)": 13.5, "CCSD(T)": 14.1, "ωB97M-V in C-PCM": 7.0}, "energy_without_thermal_terms_by_ωB97M-V_kJ_per_mol": -75.4, "centre": "Si2", "centre's_charge": 2.04, "centre's_neighbours": [{"atoms": "Si2–N5", "group": "NH₂(Si), which leaves", "length_ang": 1.91, "bond_order": 0.49, "charge": -0.97, "hydrogen_bonds_accepted": 0}, {"atoms": "Si2–F1", "group": "F", "length_ang": 1.622, "bond_order": 0.6, "charge": -0.6, "hydrogen_bonds_accepted": 0, "angle_from_the_leaving_atom": 93}, {"atoms": "Si2–F3", "group": "F", "length_ang": 1.634, "bond_order": 0.59, "charge": -0.6, "hydrogen_bonds_accepted": 0, "angle_from_the_leaving_atom": 87}, {"atoms": "Si2–F4", "group": "F", "length_ang": 1.657, "bond_order": 0.58, "charge": -0.62, "hydrogen_bonds_accepted": 0, "angle_from_the_leaving_atom": 171}, {"atoms": "Si2–F7", "group": "F", "length_ang": 1.64, "bond_order": 0.58, "charge": -0.59, "hydrogen_bonds_accepted": 0, "angle_from_the_leaving_atom": 87}, {"atoms": "Si2–O11", "group": "OH₂", "length_ang": 3.132, "bond_order": 0.04, "charge": -0.79, "hydrogen_bonds_accepted": 1, "angle_from_the_leaving_atom": 87}]}, {"from": "intermediate 4", "to": "an adduct", "point": "saddle 8", "what": "Between the two ends of its descents, Si2–F7 breaks.", "unstable_mode_per_cm": "93i", "that_mode_mostly_changes": ["Si2–F7"], "free_energy_at_25_C_kJ_per_mol": {"ωB97M-V": 18.3, "PBE0-D3(BJ)": 24.7, "r²SCAN-D4": 10.5, "LC-ωPBE-D3(BJ)": 21.6, "CCSD(T)": 31.6, "ωB97M-V in C-PCM": 17.3}, "energy_without_thermal_terms_by_ωB97M-V_kJ_per_mol": -60.5, "centre": "Si2", "centre's_charge": 1.98, "centre's_neighbours": [{"atoms": "Si2–N5", "group": "NH₂(Si), which leaves", "length_ang": 1.908, "bond_order": 0.49, "charge": -0.94, "hydrogen_bonds_accepted": 0}, {"atoms": "Si2–F1", "group": "F", "length_ang": 1.678, "bond_order": 0.52, "charge": -0.62, "hydrogen_bonds_accepted": 0, "angle_from_the_leaving_atom": 85}, {"atoms": "Si2–F3", "group": "F", "length_ang": 1.632, "bond_order": 0.58, "charge": -0.61, "hydrogen_bonds_accepted": 0, "angle_from_the_leaving_atom": 100}, {"atoms": "Si2–F4", "group": "F", "length_ang": 1.676, "bond_order": 0.54, "charge": -0.63, "hydrogen_bonds_accepted": 0, "angle_from_the_leaving_atom": 85}, {"atoms": "Si2–F7", "group": "F", "length_ang": 2.697, "bond_order": 0.08, "charge": -0.63, "hydrogen_bonds_accepted": 1, "angle_from_the_leaving_atom": 69}, {"atoms": "Si2–O9", "group": "OH", "length_ang": 1.663, "bond_order": 0.73, "charge": -0.89, "hydrogen_bonds_accepted": 1, "angle_from_the_leaving_atom": 151}]}, {"from": "an adduct", "to": "an adduct", "point": "saddle 9", "what": "Between the two ends of its descents, Si2–O11 forms.", "unstable_mode_per_cm": "96i", "that_mode_mostly_changes": ["Si2–O11"], "free_energy_at_25_C_kJ_per_mol": {"ωB97M-V": 14.6, "PBE0-D3(BJ)": 22.2, "r²SCAN-D4": 8.2, "LC-ωPBE-D3(BJ)": 19.6, "CCSD(T)": 27.5, "ωB97M-V in C-PCM": 12.5}, "energy_without_thermal_terms_by_ωB97M-V_kJ_per_mol": -70.4, "centre": "Si2", "centre's_charge": 1.98, "centre's_neighbours": [{"atoms": "Si2–N5", "group": "NH₂(Si), which leaves", "length_ang": 1.935, "bond_order": 0.46, "charge": -0.95, "hydrogen_bonds_accepted": 0}, {"atoms": "Si2–F1", "group": "F", "length_ang": 1.638, "bond_order": 0.57, "charge": -0.61, "hydrogen_bonds_accepted": 0, "angle_from_the_leaving_atom": 91}, {"atoms": "Si2–F3", "group": "F", "length_ang": 1.672, "bond_order": 0.56, "charge": -0.62, "hydrogen_bonds_accepted": 0, "angle_from_the_leaving_atom": 173}, {"atoms": "Si2–F4", "group": "F", "length_ang": 1.647, "bond_order": 0.58, "charge": -0.61, "hydrogen_bonds_accepted": 0, "angle_from_the_leaving_atom": 86}, {"atoms": "Si2–O9", "group": "OH", "length_ang": 1.667, "bond_order": 0.7, "charge": -0.91, "hydrogen_bonds_accepted": 0, "angle_from_the_leaving_atom": 86}, {"atoms": "Si2–O11", "group": "OH₂", "length_ang": 2.792, "bond_order": 0.09, "charge": -0.8, "hydrogen_bonds_accepted": 0, "angle_from_the_leaving_atom": 91}]}, {"from": "the reactants' complex", "to": "intermediate 5", "point": "saddle 10", "what": "Between the two ends of its descents, Si2–O9 forms.", "unstable_mode_per_cm": "47i", "that_mode_mostly_changes": ["Si2–O9"], "free_energy_at_25_C_kJ_per_mol": {"ωB97M-V": 32.6, "PBE0-D3(BJ)": 32.9, "r²SCAN-D4": 25.7, "LC-ωPBE-D3(BJ)": 38.0, "CCSD(T)": 39.7, "ωB97M-V in C-PCM": 30.2}, "energy_without_thermal_terms_by_ωB97M-V_kJ_per_mol": -33.8, "centre": "Si2", "centre's_charge": 2.06, "centre's_neighbours": [{"atoms": "Si2–N5", "group": "NH(Si), which leaves", "length_ang": 1.663, "bond_order": 0.86, "charge": -1.22, "hydrogen_bonds_accepted": 0}, {"atoms": "Si2–F1", "group": "F", "length_ang": 1.603, "bond_order": 0.63, "charge": -0.58, "hydrogen_bonds_accepted": 0, "angle_from_the_leaving_atom": 110}, {"atoms": "Si2–F3", "group": "F", "length_ang": 1.596, "bond_order": 0.64, "charge": -0.57, "hydrogen_bonds_accepted": 0, "angle_from_the_leaving_atom": 118}, {"atoms": "Si2–F4", "group": "F", "length_ang": 1.592, "bond_order": 0.65, "charge": -0.57, "hydrogen_bonds_accepted": 0, "angle_from_the_leaving_atom": 114}, {"atoms": "Si2–O9", "group": "OH₂", "length_ang": 3.089, "bond_order": 0.05, "charge": -0.84, "hydrogen_bonds_accepted": 0, "angle_from_the_leaving_atom": 81}]}], "net_reaction": {"about": "That bond's reaction with the neutral reagent, between separate molecules in the continuum with no explicit water, each at 1 mol/L but for water, which is pure. Against eight measured equilibria, ωB97M-V's net reactions are 28 kJ/mol (109%) too favourable for the four in which HF replaces a borate's OH, and 6 (47%) off on average for the rest. Against the NBS tables (Wagman et al., J. Phys. Chem. Ref. Data 11, Suppl. 2, 1982), ωB97M-V in SMD hydrates a lone HF 14 kJ/mol (43%) too weakly, and a water 4 kJ/mol (16%) too strongly, which by itself makes the side with HF too high.", "smiles": "F + F[Si](F)(F)N[SiH3] >> F[Si](F)(F)F + N[SiH3]", "free_energy_at_25_C_kJ_per_mol": {"ωB97M-V": -42.2, "PBE0-D3(BJ)": -39.2, "r²SCAN-D4": -49.1, "LC-ωPBE-D3(BJ)": -36.0, "CCSD(T)": -45.0, "ωB97M-V in C-PCM": -45.2}, "energy_without_thermal_terms_by_ωB97M-V_kJ_per_mol": -36.1}, "other_saddles_or_held_points": {"about": "These are the structures' own B3LYP-D4 energies, with no thermal terms, above the reactants' complex. None is on the paths above.", "list": [{"between": ["the products' complex", "an adduct"], "is_a_saddle": false, "energy_kJ_per_mol": -49.5, "changing_bonds_ang": ["Si–N 3.42"]}, {"between": ["an adduct", "an adduct"], "is_a_saddle": true, "energy_kJ_per_mol": -26.5, "changing_bonds_ang": ["N–H 1.32", "F–H 1.09", "F–H 1.21", "O–H 1.21"]}, {"between": ["intermediate 2", "an adduct"], "is_a_saddle": true, "energy_kJ_per_mol": -22.6, "changing_bonds_ang": ["Si–F 2.83"]}, {"between": ["intermediate 3", "an adduct"], "is_a_saddle": true, "energy_kJ_per_mol": -18.6, "changing_bonds_ang": ["N–H 1.49", "F–H 1.15", "O–H 1.20", "O–H 1.09"]}, {"between": ["intermediate 5", "an adduct"], "is_a_saddle": true, "energy_kJ_per_mol": 9.0, "changing_bonds_ang": ["Si–O 2.53"]}, {"between": ["the reactants' complex", "an adduct"], "is_a_saddle": true, "energy_kJ_per_mol": 10.6, "changing_bonds_ang": ["Si–O 2.41", "F–H 1.47", "O–H 1.02"]}, {"between": ["an adduct", "an adduct"], "is_a_saddle": true, "energy_kJ_per_mol": 16.4, "changing_bonds_ang": ["Si–O 2.67", "F–H 1.38", "O–H 1.05"]}, {"between": ["intermediate 5", "an adduct"], "is_a_saddle": true, "energy_kJ_per_mol": 16.4, "changing_bonds_ang": ["Si–F 2.41"]}]}, "starts_in_the_search": 8634, "doubts": ["Some of these results are doubtful; see the notes after them."], "series": ["Si–NHSiH₃, with NH₂ or F on the centre, in which what changes is the number of F groups on the centre", "Si–NHSiH₃, with OH or F on the centre, in which what changes is the number of F groups on the centre", "SiF–NHSiH₃, with F or NHSiH₃ on the centre, in which what changes is the number of NHSiH₃ groups on the centre", "SiF₃ bound to N, in which what changes is the group that leaves", "SiF₃ bound to SiH₃ through a bridge, in which what changes is the bridge", "SiF₃–NHSiH₃ with each etchant"], "structures_ang": {"the separate cluster": ["F -2.493 -0.786 0.443", "Si -0.960 -1.150 0.191", "F -0.866 -1.523 -1.352", "F -0.737 -2.488 1.025", "N 0.131 0.044 0.590", "Si 0.981 1.204 -0.412", "H 0.312 0.137 1.595", "H 0.671 2.580 0.040", "H 0.517 0.998 -1.800", "H 2.444 0.985 -0.320"], "the reactants' complex": ["F -0.202 1.817 2.103", "Si -1.026 0.477 1.859", "F -2.274 0.907 0.960", "F -1.698 0.082 3.251", "N -0.068 -0.728 1.238", "Si -0.360 -2.442 1.090", "F 2.076 2.330 -0.371", "F 2.377 0.119 0.149", "O -0.411 2.484 -1.379", "O -1.056 -0.047 -2.215", "O 1.490 -1.233 -2.058", "H 0.829 -0.402 0.825", "H 0.881 -3.175 1.430", "H -0.779 -2.818 -0.281", "H -1.447 -2.788 2.035", "H 2.234 1.280 -0.116", "H -0.989 2.899 -0.722", "H 0.484 2.470 -0.968", "H -1.642 -0.455 -1.560", "H -0.876 0.860 -1.865", "H 1.873 -0.777 -1.279", "H 0.584 -0.857 -2.126"], "saddle 1": ["F 2.032 1.918 1.665", "Si 0.602 1.247 1.879", "F -0.428 2.337 1.335", "F 0.376 1.207 3.457", "N 0.438 -0.274 1.229", "Si 0.026 -1.831 1.894", "F 0.959 1.088 -1.210", "F 2.329 2.937 -1.648", "O 0.900 -1.469 -2.165", "O -1.899 -1.549 -1.692", "O -1.671 1.184 -1.463", "H 0.606 -0.250 0.215", "H -1.238 -2.331 1.297", "H 1.099 -2.812 1.605", "H -0.138 -1.669 3.355", "H 1.735 2.132 -1.455", "H -0.060 -1.611 -2.017", "H 1.030 -0.531 -1.906", "H -1.908 -0.569 -1.552", "H -2.091 -1.927 -0.821", "H -0.686 1.221 -1.370", "H -2.012 1.552 -0.634"], "intermediate 1": ["F -0.786 3.125 -1.110", "Si -0.626 1.564 -0.640", "F -0.868 1.321 0.962", "F -2.283 1.309 -0.927", "N -0.222 0.279 -1.725", "Si -1.281 -0.393 -2.936", "F -0.653 -0.837 4.141", "F 1.036 1.864 -0.312", "O 1.049 -1.277 2.477", "O -0.104 -2.033 0.125", "O 2.374 1.027 1.909", "H 0.773 0.189 -1.931", "H -0.436 -1.246 -3.810", "H -2.337 -1.239 -2.332", "H -1.933 0.639 -3.781", "H -0.151 -1.255 -0.476", "H 1.556 -0.448 2.274", "H 0.628 -1.547 1.620", "H 0.057 -1.012 3.432", "H -1.029 -2.274 0.286", "H 3.299 0.883 1.657", "H 1.936 1.360 1.096"], "saddle 2": ["F -1.520 0.329 -1.848", "Si -0.973 -1.065 -1.198", "F 0.548 -0.783 -1.892", "F -2.483 -1.330 -0.495", "N -0.234 -1.104 0.431", "Si -0.919 -2.168 1.703", "F -1.130 -2.418 -2.088", "F -0.318 1.130 1.414", "O 2.485 1.280 1.256", "O -0.341 2.837 -0.708", "O 2.039 1.594 -1.524", "H 0.782 -1.230 0.361", "H -2.083 -1.498 2.312", "H -1.289 -3.481 1.136", "H 0.159 -2.333 2.703", "H -0.372 2.293 0.111", "H 2.468 1.371 0.277", "H 1.534 1.263 1.482", "H -0.301 0.070 0.925", "H -0.952 2.379 -1.307", "H 1.246 2.140 -1.314", "H 1.653 0.725 -1.740"], "intermediate 2": ["F -0.968 -3.004 1.472", "Si -0.261 -2.091 0.329", "F 1.155 -2.023 1.259", "F 0.572 -2.806 -0.871", "N -0.353 -0.280 0.441", "Si -0.013 0.529 2.027", "F 1.348 0.750 -1.179", "F -1.653 -2.115 -0.598", "O -2.529 1.137 -0.789", "O 3.365 -0.597 -0.100", "O -0.491 2.242 -2.263", "H 0.382 0.128 -0.260", "H -0.582 -0.306 3.102", "H 1.444 0.694 2.164", "H -0.694 1.838 1.955", "H -1.255 0.077 0.053", "H -1.862 1.582 -1.371", "H -3.076 0.611 -1.392", "H 2.853 -1.199 0.465", "H 2.666 -0.055 -0.542", "H -0.313 3.165 -2.028", "H 0.264 1.721 -1.873"], "saddle 3": ["F -2.710 -0.729 -0.745", "Si -1.744 -0.623 0.555", "F -2.126 0.708 1.439", "F -0.633 -1.822 0.523", "N -0.476 0.454 -0.352", "Si -0.884 2.155 -0.773", "F 1.782 0.431 1.071", "F -2.710 -1.544 1.543", "O 0.749 -1.062 -2.510", "O 0.248 -0.351 3.025", "O 2.675 -1.340 -0.582", "H 0.413 0.475 0.229", "H 0.009 2.549 -1.885", "H -2.297 2.223 -1.195", "H -0.630 2.991 0.416", "H -0.175 -0.064 -1.205", "H 0.318 -1.923 -2.623", "H 1.488 -1.228 -1.871", "H -0.138 0.459 3.388", "H 0.887 -0.035 2.330", "H 3.566 -1.080 -0.859", "H 2.387 -0.646 0.081"], "intermediate 3": ["F 0.066 3.043 0.292", "Si -0.087 1.438 0.756", "F -1.111 1.827 2.035", "F -1.383 1.197 -0.302", "N -0.271 -0.444 1.264", "Si 1.069 -1.237 2.167", "F 0.601 -0.415 -2.515", "F 1.286 1.536 1.741", "O -1.581 1.065 -3.105", "O 1.034 0.915 -0.596", "O -0.681 -2.199 -1.046", "H 1.981 0.915 -0.396", "H 2.312 -1.090 1.387", "H 0.715 -2.671 2.280", "H 1.162 -0.639 3.512", "H -1.132 -0.508 1.819", "H -1.714 1.289 -2.167", "H -0.781 0.494 -3.059", "H 0.829 0.301 -1.479", "H -0.231 -1.593 -1.685", "H -0.473 -1.016 0.417", "H -1.610 -2.207 -1.319"], "saddle 4": ["F -0.035 3.445 1.854", "Si 0.424 2.047 1.140", "F 1.062 1.407 2.558", "F -0.138 2.513 -0.379", "N 1.435 -0.636 -0.275", "Si 1.577 -0.350 -1.965", "F 1.962 2.260 0.592", "F -0.813 -1.196 2.399", "O -0.806 0.894 1.235", "O -1.737 -2.464 0.113", "O -2.299 0.066 -0.839", "H -2.121 -0.881 -0.622", "H 0.235 -0.007 -2.501", "H 2.084 -1.498 -2.775", "H 2.515 0.780 -2.177", "H 0.719 -1.276 0.064", "H -0.777 -0.271 1.937", "H -1.353 0.735 0.419", "H -1.357 -2.155 0.962", "H -1.004 -2.908 -0.342", "H -1.852 0.216 -1.687", "H 2.279 -0.722 0.289"], "the products' complex": ["F -0.886 0.869 2.441", "Si -1.076 1.772 1.025", "F -2.738 1.911 1.315", "F -0.759 3.229 1.813", "N -0.143 -2.027 1.102", "Si 1.489 -2.169 0.478", "F -1.261 2.530 -0.476", "F 0.606 1.569 0.695", "O -0.751 -0.027 -2.417", "O 1.612 1.173 -1.775", "O -1.396 0.153 0.154", "H -1.253 0.557 -3.007", "H 2.163 -3.436 0.868", "H 1.412 -2.111 -1.000", "H 2.270 -1.028 1.004", "H -0.769 -2.792 0.837", "H -0.202 -1.925 2.119", "H 0.140 0.397 -2.327", "H 2.354 0.554 -1.708", "H -1.220 0.137 -0.833", "H 1.321 1.328 -0.849", "H -0.914 -0.663 0.541"], "saddle 5": ["F 2.739 0.574 -0.351", "Si 1.489 0.756 0.792", "F 0.155 0.893 1.815", "F 2.253 -0.331 1.846", "N 0.604 -0.817 -0.019", "Si 1.191 -1.405 -1.611", "F 2.268 2.069 1.508", "F -2.199 -0.516 -0.376", "O 0.629 1.819 -0.370", "O -2.427 -1.510 2.057", "O -1.763 1.826 -0.686", "H 0.687 -1.572 0.671", "H 1.169 -0.283 -2.568", "H 2.535 -1.990 -1.450", "H 0.246 -2.455 -2.060", "H -0.420 -0.653 -0.094", "H 1.099 1.990 -1.198", "H -0.612 1.854 -0.529", "H -2.376 -1.149 1.136", "H -3.056 -2.244 2.002", "H -2.181 2.342 0.023", "H -2.027 0.803 -0.540"], "intermediate 4": ["F 0.329 0.103 2.722", "Si 0.580 -0.865 1.345", "F 0.700 -2.263 2.277", "F 0.762 -1.749 -0.102", "N 0.499 0.776 0.245", "Si -0.074 2.288 1.032", "F 2.252 -0.608 1.432", "F -2.481 -1.338 -0.794", "O -1.178 -1.038 1.159", "O 1.248 -1.151 -2.720", "O -1.057 0.427 -2.355", "H -1.642 -0.219 -1.908", "H 0.928 2.726 2.021", "H -1.400 2.041 1.626", "H -0.193 3.307 -0.038", "H -0.083 0.606 -0.594", "H -1.893 -1.209 0.082", "H -1.701 -0.665 1.883", "H 1.188 -1.388 -1.771", "H 2.047 -0.607 -2.790", "H -0.272 -0.100 -2.622", "H 1.443 0.928 -0.130"], "saddle 6": ["F -2.204 0.783 -0.705", "Si -2.157 -0.667 0.181", "F -2.106 -1.472 -1.253", "F -3.734 -0.572 0.597", "N 0.860 -0.962 -0.826", "Si 1.670 -1.989 0.292", "F 2.867 1.235 1.092", "F -1.906 -2.136 0.973", "O -0.161 2.230 -1.840", "O -1.194 0.126 1.308", "O 0.612 2.076 0.791", "H 0.735 -1.282 -1.785", "H 3.159 -2.015 0.193", "H 1.188 -3.372 0.047", "H 1.336 -1.580 1.678", "H 1.027 0.041 -0.806", "H -0.959 1.723 -1.583", "H -0.495 3.082 -2.159", "H -0.846 -0.460 1.996", "H -0.052 1.373 1.016", "H 1.921 1.575 0.957", "H 0.441 2.261 -0.165"], "intermediate 5": ["F -1.694 0.376 -1.863", "Si -0.099 -0.161 -1.695", "F 0.367 0.788 -2.950", "F 1.525 -0.574 -1.404", "N -0.522 -1.806 -1.925", "Si 0.519 -3.187 -1.878", "F -1.173 2.603 3.263", "F 0.969 1.889 3.597", "O -0.076 0.637 -0.161", "O 1.861 0.672 1.459", "O -2.011 1.869 0.895", "H -1.505 -1.995 -2.114", "H -0.327 -4.376 -2.162", "H 1.162 -3.387 -0.553", "H 1.599 -3.136 -2.897", "H -0.896 1.129 0.249", "H -1.732 2.146 1.810", "H -2.778 1.287 1.020", "H 2.607 1.186 1.113", "H 0.744 0.643 0.477", "H 1.561 1.148 2.279", "H -0.102 2.249 3.439"], "saddle 7": ["F -1.173 -0.860 -3.004", "Si -0.789 -1.095 -1.447", "F 0.836 -1.087 -1.274", "F -0.786 -2.750 -1.522", "N -0.733 0.779 -1.080", "Si -2.274 1.722 -1.082", "F -2.152 -1.135 -0.536", "F 0.274 1.055 1.340", "O 2.820 -1.782 1.546", "O 2.846 0.985 0.991", "O 0.024 -1.515 1.548", "H 2.962 -0.827 1.361", "H -3.137 1.227 -2.172", "H -1.907 3.136 -1.308", "H -2.902 1.546 0.240", "H -0.058 1.204 -1.728", "H -0.291 0.914 -0.116", "H 1.841 -1.843 1.605", "H 3.260 1.538 1.669", "H 1.863 1.070 1.146", "H -0.599 -1.761 2.247", "H 0.078 -0.520 1.576"], "saddle 8": ["F -0.988 0.177 -1.556", "Si 0.497 -0.282 -0.921", "F 1.167 -0.712 -2.346", "F 1.745 -0.843 0.046", "N -0.386 -1.909 -0.457", "Si -1.764 -2.495 -1.484", "F -0.759 -0.081 1.457", "F 0.699 0.793 2.982", "O 0.857 1.310 -0.607", "O 2.598 1.859 1.444", "O -1.070 3.158 0.011", "H 0.322 -2.644 -0.335", "H -1.933 -3.924 -1.143", "H -1.384 -2.343 -2.900", "H -2.965 -1.727 -1.117", "H -0.403 2.467 -0.221", "H -0.723 -1.705 0.501", "H -1.639 2.732 0.668", "H 2.634 2.815 1.598", "H 1.576 1.479 0.050", "H 1.943 1.516 2.100", "H -0.024 0.359 2.231"], "saddle 9": ["F 1.548 0.551 2.646", "Si 0.360 -0.156 1.768", "F -0.345 -0.952 3.059", "F 1.056 -1.561 1.266", "N 1.041 0.620 0.132", "Si 0.890 2.408 -0.098", "F -2.330 0.240 -1.675", "F -0.131 -0.086 -2.307", "O -0.904 0.919 1.613", "O 0.043 -2.691 -1.764", "O -1.549 -1.607 0.337", "H 2.026 0.340 0.047", "H 1.919 2.784 -1.095", "H -0.456 2.700 -0.619", "H 1.160 3.084 1.184", "H -1.001 -2.121 -0.293", "H 0.585 0.187 -0.700", "H -1.620 0.808 2.255", "H 0.949 -2.893 -1.485", "H 0.070 -1.746 -2.051", "H -1.331 0.112 -1.990", "H -1.981 -0.942 -0.232"], "saddle 10": ["F 0.374 -1.484 -3.434", "Si 0.631 -0.453 -2.234", "F 0.269 0.942 -2.921", "F 2.206 -0.465 -2.002", "N -0.252 -0.912 -0.903", "Si -1.831 -1.646 -0.802", "F -1.200 0.481 2.716", "F 0.309 -1.038 1.899", "O 1.371 1.854 -0.316", "O 2.652 0.131 1.496", "O -1.258 2.219 0.647", "H 0.167 -0.761 0.027", "H -2.386 -1.695 -2.175", "H -2.715 -0.837 0.069", "H -1.748 -3.018 -0.247", "H 0.463 1.977 0.036", "H -1.308 1.596 1.408", "H -1.862 1.849 -0.014", "H 2.951 0.546 2.319", "H 1.835 1.306 0.353", "H 1.816 -0.340 1.734", "H -0.484 -0.252 2.344"]}, "notes_on_the_results": {"doubts": ["For saddle 1: the surface is so flat that the vibrations don't confirm it as a saddle."]}, "run_times": ["search by a learned potential (OrbMol-v2) plus a model of solvation, 3 runs (12 to 22 atoms): 138 to 1,476 s each on 16 vCPUs (AMD EPYC).", "convergence of saddles, with the descents to their ends, by B3LYP-D4 in C-PCM water, in PySCF, 17 runs (22 atoms): 199 to 694 s each on 8 vCPUs (AMD EPYC, Intel Xeon).", "relaxation of the lowest candidates by B3LYP-D4 in C-PCM water, in PySCF, 9 runs (22 atoms): 35 to 521 s each on 8 vCPUs (AMD EPYC, Intel Xeon).", "vibrations by B3LYP-D4 in C-PCM water, in PySCF, 17 runs (22 atoms): 403 to 758 s each on 16 vCPUs (AMD EPYC, Intel Xeon).", "def2-TZVPD single points in PySCF, in four functionals in SMD water, and in ωB97M-V also in C-PCM and a vacuum, 27 runs (2 to 22 atoms): 11 to 889 s each on 4 vCPUs (AMD EPYC, Intel Xeon).", "search by a learned potential (OrbMol-v2) plus a model of solvation, 4 runs (2 to 10 atoms): 11 to 213 s each on 4 vCPUs (AMD EPYC, Intel Xeon).", "relaxation of the lowest candidates by B3LYP-D4 in C-PCM water, in PySCF, 8 runs (2 to 12 atoms): 12 to 163 s each on 4 vCPUs (AMD EPYC, Intel Xeon).", "vibrations by B3LYP-D4 in C-PCM water, in PySCF, 7 runs (2 to 12 atoms): 7 to 189 s each on 4 vCPUs (AMD EPYC, Intel Xeon)."]}